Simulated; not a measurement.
{"formula": "Ba4Zr3O10", "space_group": "I4/mmm", "property": "point defect", "of": {"defect": "N on O's site", "site": ["O", "4c", 0, 0.5, 0]}, "method": {"name": "r²SCAN supercell at one k-point, searched from several starting structures in PBEsol, relaxed in VASP, given its energies by single points in our DFT code, corrected for its size, and set against HSE06's band edges", "program": "VASP 6.6.1 for the supercells' structures, with our DFT code for their energies, our DFT code for the band edges and the permittivity, and pydefect 0.10.1 for the correction", "known_error": "Twenty-four acceptors' levels were 0.26 eV from measured ones on average, and mostly too deep; formation energies were 0.5 eV off for Schottky and Frenkel pairs, nearly all in halides, and a like calculation of neutral oxygen vacancies was 0.8 eV off. All those tests but the oxygen vacancies' had VASP's energies for the supercells, and not our DFT code's. The cells weren't relaxed again in our DFT code, which would usually change the energies only slightly. A capture's relaxation and emission peak are more sensitive to that."}, "notes": ["No charge more positive than +3 was calculated, though it may reach one, so a level may be missing, and the formation energy too high. Each charge's spin was chosen at a k-point that splits degenerate levels, and in PBEsol unless another came close there, so a higher one may be the true one. Only the nearest neighbours are listed, so longer bonds may be left out. HSE06 often makes so wide a gap too narrow, by a few tenths of an eV or, in the widest, by over 2 eV, so levels may lie further from one edge or both than is given, and one just inside the true gap may be missed. The edges' error also passes into the formation energies of charged states, and of those with a shallow or localised carrier.", "The remaining notes are on the crystal's structure and ground state.", "The gap in r²SCAN is typically 20 to 30% too narrow, by our tests."], "values": {"host_band_gap_eV": 4.69, "stable_charges": null, "transition_levels": [{"charges": "+3/+2", "above_valence_band_eV": null, "below_conduction_band_eV": null}, {"charges": "+2/0", "above_valence_band_eV": null, "below_conduction_band_eV": null}, {"charges": "0/-1", "above_valence_band_eV": null, "below_conduction_band_eV": null}], "formation_energy_with_fermi_level_at_valence_band_top_eV": {"+3": null, "+2": null, "+1": null, "0": 1.94, "-1": 3.92}, "formation_energy_with_fermi_level_in_mid_gap_eV": 1.57, "growth_for_these_energies": {"favours_the_defect": "most", "chemical_potentials_from_elements_at_0_K_eV": {"N": -1.03, "O": -4.64}, "in_equilibrium_with": ["N₂ gas at 1000 K and 1 bar", "solid Ba₃Zr₂O₇ from the Materials Project", "solid BaZrN₂ from the Materials Project"]}, "unpaired_electrons": {"+3": null, "+2": null, "0": 1, "-1": 0}, "capture_of_a_carrier": {"charge_before": 0, "captures": "electron", "zero_phonon_line_eV": 2.71, "relaxation_energy_eV": null, "mean_phonon_energy_meV": null, "huang_rhys_factor": null, "classical_barrier_to_nonradiative_capture_eV": null, "emission_peak_if_radiative_eV": null, "emission_width_at_300_K_eV": null}}, "structure": {"cell": {"a": 4.204, "c": 30.258}, "sites": [["Ba", "4e", 0, 0, 0.2963], ["Ba", "4e", 0, 0, 0.4311], ["Zr", "2a", 0, 0, 0], ["Zr", "4e", 0, 0, 0.1399], ["O", "4c", 0, 0.5, 0], ["O", "4e", 0, 0, 0.0695], ["O", "4e", 0, 0, 0.2089], ["O", "8g", 0, 0.5, 0.139]], "relaxed_in": "r²SCAN", "starting_structure": "a calculated one from the Alexandria database"}, "ground_state": {"method": "r²SCAN", "program": "our DFT code", "energy_above_hull_meV_per_atom": 0, "magnetic_order": "none"}, "notes_on_the_results": {"notes": ["Charges from +3 to −1 were calculated, in a supercell of 85 atoms whose images lie 9.4 Å apart. There, at one mean-value k-point, away from Γ, VASP relaxed 24 defect structures with PBEsol, and then, with r²SCAN, the best at each charge that the defect held. A relaxation stops, often at its first step in the second functional, once it is predicted to gain under 4 meV more in the first or 8 meV in the second, and that gain is counted. One that runs out of steps may have up to 50 meV left. The size correction (after Kumagai and Oba) uses a static permittivity of 28 to 47 by axis. Of three sites it is on the one that is lowest at a charge of −1, by 0.04 and 0.14 eV in PBEsol. Its other charges were started only there, and on another site its levels may differ. Of the four sites that O has, only three were calculated.", "Aligned by the mean electrostatic potential, HSE06's valence-band top lies 0.72 eV below r²SCAN's, and its conduction-band bottom 0.28 eV above r²SCAN's, whose gap is 3.69 eV with the supercell's settings. Unless it is said below, a deep level stays put while those edges move, so its depth changes by that edge's shift.", "The formation energies and levels are from single points in our DFT code with r²SCAN, at the same k-point, on the structures that VASP relaxed: the perfect cell's and the defect's at charges of +3, +2, +1, 0 and −1. The elements' energies are our DFT code's too, as the chemical potentials are. The structures, the spins, the orbitals that decide which states count and the relaxation that follows a capture are VASP's. So are r²SCAN's own gap and band edges above.", "A charge between +2 and 0 may be stable too.", "At a charge of −1, it has 2 Zr at 2.05 Å and 4 Ba at 2.93 Å, where O had 2 Zr at 2.10 Å and 4 Ba at 2.96 Å. At a charge of 0, with one unpaired electron and 69% of the atoms' spin on one N, it has 2 Zr at 2.16 Å and 4 Ba at 2.98 Å, where O had 2 Zr at 2.10 Å and 4 Ba at 2.96 Å. At a charge of +2, with one unpaired electron and 84% of the atoms' spin on one N and one O, it has 1 O at 1.37 Å, 1 Zr at 2.25 Å and 4 Ba at 3.03 to 3.11 Å, where O had 2 Zr at 2.10 Å and 4 Ba at 2.96 Å (of which 1 Zr is now 2.32 Å away), and one O atom has moved 1.6 Å towards the defect's site. At a charge of +3, with two unpaired electrons and 86% of the atoms' spin on one N and one O, it has 1 O at 1.27 Å and 4 Ba at 3.10 to 3.15 Å, where O had 2 Zr at 2.10 Å and 4 Ba at 2.96 Å (of which 2 Zr are now 2.40 Å away), and one O atom has moved 1.7 Å towards the defect's site.", "At a charge of 0 the defect can capture an electron from the conduction-band bottom, which frees 2.71 eV. The energy that the atoms then give to phonons is too sensitive to the small forces that were left on the initial structure, so it isn't given, and nor is what follows from it. Any error in HSE06's gap passes into these energies.", "N₂ and O₂ are taken as no richer than at 1000 K and 1 bar, and all else is at 0 K. With the Fermi level near enough to the valence-band top, or less than 0.77 eV below the conduction-band bottom, its energy is below zero, so it would form until it had pushed the Fermi level back.", "With two or more holes, this defect may have a lower structure than the search found, since the atoms around it can then bond or move in more ways than were tried. So the values that this is likeliest to change aren't given, and the others are for the structures that were found."]}, "run_times": {"this_property": ["Our DFT code, r²SCAN single point, 7 runs: from 16 s (17 atoms, 49 k-points) to 4.9 min (85 atoms, 1 k-point, spin-polarised, charged cell) on 4 vCPUs (Intel Xeon), summing to 14 min.", "Our DFT code, HSE06 single point with band energies (17 atoms, 25 k-points, bands at 3 k-points): 31 s on 16 vCPUs (AMD EPYC).", "Our DFT code, r²SCAN single point with band energies (17 atoms, 81 k-points, bands at 4 k-points): 5 s on 16 vCPUs (AMD EPYC).", "Our DFT code, r²SCAN DFPT Γ-point phonons, permittivity and Born charges with their ground state (17 atoms, 49 k-points, further k-points of its own for the field's response): 30 s on 16 vCPUs (AMD EPYC).", "pydefect, finite-size charge corrections, 28 runs: 2 to 4 s each on 4 vCPUs (AMD EPYC), summing to 73 s.", "Its runs, timed or not, include those on the perfect crystal, and any on an element, but not those behind its hull of competing phases."]}}